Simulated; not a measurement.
{"formula": "ZrTiZn4", "space_group": "Pmmm", "property": "electric field gradients and quadrupole couplings", "method": {"name": "r²SCAN", "program": "dft", "known_error": "In our tests on 74 crystals, none a known magnet or with a U, 83 quadrupole couplings lay typically 10% from the measured ones, but small ones can be far off, and in four salts with nearly degenerate d orbitals Fe's Mössbauer splittings were mostly 1.6 to 3 times too large."}, "notes": ["The gradients are for atoms at rest. Vzz is the tensor's principal value of largest size. A coupling is the size of eQVzz/h, for the isotope's tabulated quadrupole moment Q (Stone, IAEA, INDC(NDS)-0833, 2021). A site's number counts its element's sites in the structure's order.", "The gradients are those of the magnetic state, whose order, uneven filling of the orbitals or slight distortion can give a site a gradient or an asymmetry that the structure's symmetry forbids. Where it makes a site's atoms differ, the largest is given. An NQR line leaves out the hyperfine field of that order, which would split it.", "The remaining notes are on the crystal's structure and ground state.", "r²SCAN can give a metal moments that are too large, or that the real one lacks, and can choose the wrong order."], "caution": "Some of these results are doubtful; see the notes after them.", "structure": {"cell": {"a": 3.024, "b": 4.275, "c": 7.43}, "sites": [["Zr", "1a", 0, 0, 0], ["Ti", "1g", 0, 0.5, 0.5], ["Zn", "2s", 0.5, 0, 0.3389], ["Zn", "2t", 0.5, 0.5, 0.1735]], "relaxed_in": "r²SCAN", "starting_structure": "a calculated one from the Alexandria database"}, "values": {"sites": {"Zr": {"Vzz_1e21_V_per_m2": -11.2, "asymmetry": 0.02, "isotope": "91Zr", "quadrupole_coupling_size_MHz": 47.7, "highest_NQR_line_MHz": 14.3}, "Ti": {"Vzz_1e21_V_per_m2": -5.84, "asymmetry": 0.06, "isotope": "49Ti", "quadrupole_coupling_size_MHz": 34.9, "highest_NQR_line_MHz": 7.48}, "Zn1": {"Vzz_1e21_V_per_m2": 6.31, "asymmetry": 0.21, "Vzz_axis": "along a", "isotope": "67Zn", "quadrupole_coupling_size_MHz": 18.6, "highest_NQR_line_MHz": 5.53}, "Zn2": {"Vzz_1e21_V_per_m2": 4.34, "asymmetry": 0.38, "Vzz_axis": "along a", "isotope": "67Zn", "quadrupole_coupling_size_MHz": 12.8, "highest_NQR_line_MHz": 3.74}}}, "ground_state": {"method": "r²SCAN", "program": "dft", "energy_above_hull_meV_per_atom": 66, "magnetic_order": "antiferromagnetic"}, "notes_on_the_results": {"notes": ["At Zr and Ti, a coarser mesh of k-points may change the gradient by up to a quarter, or by 0.04 × 10²¹ V/m² where it is small.", "The remaining notes are on the crystal's structure and ground state.", "The crystal lies 66 meV per atom above another structure of this formula, one from Alexandria in space group F-43m."]}, "run_times": {"this_property": ["r²SCAN single point with electric field gradients, 2 runs (12 atoms, spin-polarised): 22 s (1,080 k-points) and 32 s (480 k-points) on 16 vCPUs."]}}